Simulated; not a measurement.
{"formula": "BaIrO3", "space_group": "C2/m", "property": "Bader charges", "method": {"name": "r²SCAN, with Bader's analysis of the density", "program": "our DFT code", "known_error": "In our tests on over 100 crystals, our DFT code's and VASP's mean charges of an element differed by 0.01 e in the median, and by about 0.3 e at most, in perchlorates, where our DFT code's match a calculation with all the electrons."}, "notes": ["Sites are numbered by element in the order of the structure's list, and are given only where an element's atoms differ by 0.05 e or more.", "A Bader charge is not an oxidation state: in a salt it's usually smaller, and in an alloy it also counts how the atoms share the space.", "Our own script averages the atoms' charges, and gives any maximum of the density on a bond between two like atoms of a non-metal or metalloid to those atoms.", "Electrons between the atoms, as in an electride, count as an atom's unless the density has a maximum there.", "The values leave out spin–orbit coupling.", "The remaining notes are on the crystal's structure and ground state.", "A real form can lie above another if it is made at high pressure or temperature. DFT can also misrank two forms, as r²SCAN puts rutile above anatase, and hcp Co above bcc.", "Without a U, r²SCAN can turn an insulating oxide or halide with moments into a metal.", "r²SCAN can give a metal moments that are too large, or that the real one lacks, and can choose the wrong order."], "caution": "The crystal's structure or ground state is in some doubt; see the notes after the results.", "values": {"mean_charges_e": {"Ba": 1.63, "Ir": 1.64, "O": -1.09}, "charges_of_unlike_sites_e": {"Ir1": 1.58, "Ir2": 1.56, "Ir3": 1.7, "Ir4": 1.67, "O1": -1.08, "O2": -1.15, "O3": -1.07, "O4": -1.12, "O5": -1.06, "O6": -1.08}, "mean_basin_volumes_Å3": {"Ba": 22.1, "Ir": 11.8, "O": 12.1}}, "structure": {"cell": {"a": 10.096, "b": 5.751, "c": 14.897, "beta": 103.36}, "sites": [["Ba", "4i", 0.1342, 0, 0.4265], ["Ba", "4i", 0.2709, 0, 0.7482], ["Ba", "4i", 0.3523, 0, 0.0763], ["Ir", "2a", 0, 0, 0], ["Ir", "2d", 0, 0.5, 0.5], ["Ir", "4i", 0.0361, 0, 0.1742], ["Ir", "4i", 0.422, 0, 0.3257], ["O", "4i", 0.1428, 0, 0.9242], ["O", "4i", 0.2139, 0, 0.2705], ["O", "4i", 0.3855, 0, 0.5962], ["O", "8j", 0.0476, 0.2512, 0.762], ["O", "8j", 0.1024, 0.2313, 0.0938], ["O", "8j", 0.1141, 0.2602, 0.5836]], "relaxed_in": "r²SCAN", "starting_structure": "a measured one from the Crystallography Open Database"}, "ground_state": {"method": "r²SCAN", "program": "our DFT code", "energy_above_hull_meV_per_atom": 11, "magnetic_order": "antiferromagnetic", "kind_of_order_is_decided_in_this_method": false}, "notes_on_the_results": {"notes": ["The remaining notes are on the crystal's structure and ground state.", "The crystal lies 11 meV per atom above another structure of this formula, one from our own calculations in space group Pnma.", "The magnetic order is undecided, since the lowest states are too close to rank with confidence."]}, "run_times": {"this_property": ["Our DFT code, r²SCAN single point with Bader charges (30 atoms, 240 k-points, spin-polarised): 3.0 min on 16 vCPUs (AMD EPYC)."]}}